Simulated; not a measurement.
{"formula": "Ba2Eu3Si7", "space_group": "P-62m", "property": "Bader charges", "method": {"name": "r²SCAN, with Bader's analysis of the density", "program": "our DFT code", "known_error": "In our tests on over 100 crystals, our DFT code's and VASP's mean charges of an element differed by 0.01 e in the median, and by about 0.3 e at most, in perchlorates, where our DFT code's match a calculation with all the electrons."}, "notes": ["Sites are numbered by element in the order of the structure's list, and are given only where an element's atoms differ by 0.05 e or more.", "A Bader charge is not an oxidation state: in a salt it's usually smaller, and in an alloy it also counts how the atoms share the space.", "Our own script averages the atoms' charges, and gives any maximum of the density on a bond between two like atoms of a non-metal or metalloid to those atoms.", "Electrons between the atoms, as in an electride, count as an atom's unless the density has a maximum there.", "The remaining notes are on the crystal's structure and ground state.", "r²SCAN puts Eu's filled 4f levels too high, which narrows the gap of a compound of divalent Eu or closes it, and its volume can be 5% too small.", "r²SCAN can choose the wrong magnetic order in a metal."], "structure": {"cell": {"a": 9.246, "c": 4.113}, "sites": [["Ba", "2c", "1/3", "2/3", 0], ["Eu", "3g", 0.2529, 0, 0.5], ["Si", "1a", 0, 0, 0], ["Si", "3f", 0.7426, 0, 0], ["Si", "3g", 0.6015, 0, 0.5]], "relaxed_in": "r²SCAN", "starting_structure": "a calculated one from the Materials Project"}, "values": {"mean_charges_e": {"Ba": 1.17, "Eu": 1.23, "Si": -0.86}, "charges_of_unlike_sites_e": {"Si1": -0.68, "Si2": -0.82, "Si3": -0.96}, "mean_basin_volumes_Å3": {"Ba": 28.5, "Eu": 21.7, "Si": 26.1}}, "ground_state": {"method": "r²SCAN", "program": "our DFT code", "energy_above_hull_meV_per_atom": 0, "magnetic_order": "antiferromagnetic"}, "run_times": {"this_property": ["Our DFT code, r²SCAN single point with Bader charges (24 atoms, 162 k-points, spin-polarised): 1.8 min on 16 vCPUs (AMD EPYC)."]}}